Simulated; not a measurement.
{"formula": "BaScPt", "space_group": "P4/nmm", "property": "electric field gradients and quadrupole couplings", "method": {"name": "r²SCAN+rVV10", "program": "our DFT code", "known_error": "In our tests on 74 crystals, 83 quadrupole couplings of various elements lay typically 10% from the measured ones, and within 25% four times in five, though small ones can be far off."}, "notes": ["The gradients are for atoms at rest. Vzz is the tensor's principal value of largest size. A coupling is the size of eQVzz/h, for the isotope's tabulated quadrupole moment Q (Stone, IAEA, INDC(NDS)-0833, 2021). The gradients are calculated with harder PAW data than usual, which can change the gradients at elements other than Pt by about a tenth.", "Spin–orbit coupling is left out, which can move the gradients at and beside Pt. In our tests it moved some heavy elements' by next to nothing, and Bi's in Bi₂Se₃ by over half.", "The gradient at Pt is what is left of large parts that cancel. In our repeats of gradients over 0.3 × 10²¹ V/m² that passed our other checks, our DFT code's and VASP's sizes differed by over a quarter at 3 of 36 sites of Pd and 12 of 55 of Pt."], "caution": "Some of these results are doubtful; see the notes after them.", "structure": {"origin_choice": 2, "cell": {"a": 4.468, "c": 9.211}, "sites": [["Ba", "2c", 0.25, 0.25, 0.3297], ["Sc", "2a", 0.75, 0.25, 0], ["Pt", "2c", 0.25, 0.25, 0.8351]], "relaxed_in": "r²SCAN+rVV10", "starting_structure": "a calculated one from the Alexandria database"}, "values": {"sites": {"Ba": {"Vzz_1e21_V_per_m2": 2.25, "asymmetry": 0.0, "isotope": "137Ba", "quadrupole_coupling_size_MHz": 12.9, "highest_NQR_line_MHz": 6.43}, "Sc": {"Vzz_1e21_V_per_m2": 1.57, "asymmetry": 0.0, "isotope": "45Sc", "quadrupole_coupling_size_MHz": 8.37, "highest_NQR_line_MHz": 1.79}}}, "ground_state": {"method": "r²SCAN+rVV10", "program": "our DFT code", "energy_above_hull_meV_per_atom": 56, "magnetic_order": "none"}, "notes_on_the_results": {"notes": ["By Löwdin's projections, Pt's d orbitals hold 9.05 electrons, and dxy + dx²−y² − (dxz + dyz)/2 − dz² is 0.00, with z along the axis of Vzz. These counts move charge from anions to cations, so they compare only between sites with like neighbours, and to about 0.03 electron. A positive imbalance makes Vzz more positive, but uneven p orbitals, which aren't counted, often outweigh it.", "At Ba and Sc, a coarser mesh of k-points may change the gradient by up to a quarter, or by 0.04 × 10²¹ V/m² where it is small."]}, "run_times": {"this_property": ["Our DFT code, r²SCAN+rVV10 single point with electric field gradients (6 atoms, 2,028 k-points, 800 eV cutoff): 35 s on 16 vCPUs (AMD EPYC).", "Our DFT code, r²SCAN+rVV10 single point with electric field gradients (6 atoms, 980 k-points, 800 eV cutoff): 59 s on 4 vCPUs (AMD EPYC).", "Our DFT code, r²SCAN+rVV10 single point (6 atoms, 486 k-points): 21 s on 4 vCPUs (AMD EPYC).", "Together these used 15 vCPU-minutes."]}}